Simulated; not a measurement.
{"formula": "CoHPO3·H2O", "space_group": "Pca2_1", "property": "orbital make-up of the electronic states", "method": {"name": "r²SCAN+U+rVV10 (U = 2.3 eV on Co), with Löwdin's projections of the states", "program": "our DFT code", "known_error": "In our tests on eleven compounds of Cr to Ni, VASP's U, which acts on other orbitals than our DFT code's, gave the d states 1 to 9 points more of the valence edge, in one made the lowest empty state another band's, and moved the d states' centre up by up to 0.4 eV and the anion's p down by up to 0.6 in the five where those were compared, while another choice of orbitals often changes a share by 10 to 60% of itself."}, "notes": ["Our DFT code projects the states on free atoms' orbitals, made orthogonal by Löwdin's method, and our own script averages over energy, so counts and shares are approximate.", "A shell's centre is the mean energy of the middle 80% of its filled states, over all its element's atoms, and its marks are the means around their 10% and 90% points. Its count includes its share of the bonds, so a formally empty shell has one too.", "What a shell has below the lowest energy that is counted, as in the 2s bands of N, O and F, is left out, so its count can be short.", "Energies are from the valence-band top, and states are counted down to −12 eV. A shell may have gaps between its marks, so its centre is a mean and needn't be a level. Weight in a distant band can pull a mark far out, and the centre too.", "The U lowers the filled states of the shell that it acts on and raises the empty ones, so these figures depend on its size.", "The shares of the highest filled and the lowest empty state are means over any states that are degenerate with them. Those within 0.3 eV can differ, since a flatter band nearby can outweigh that state.", "The rest of the states lies in shells that aren't named, such as most elements' outer s, or in no orbital, as between the atoms. Most metals' empty p shells aren't projected on, so their neighbours' counts and shares take in part of that weight.", "The remaining notes are on the crystal's structure and ground state.", "In our tests on oxides, the gap in r²SCAN with a U missed measured ones by 0.5 eV on average, and was about as often too wide as too narrow.", "r²SCAN+U+rVV10 can choose the wrong magnetic order, or give one to a crystal that really has none."], "caution": "The crystal's structure or ground state is in some doubt; see the notes after the results.", "values": {"filled_shells": {"Co 3d": {"electrons_per_atom": 7.2, "centre_eV": -2.35, "lower_mark_eV": -5.3, "upper_mark_eV": -0.3}, "H 1s": {"electrons_per_atom": 0.6, "centre_eV": -6.01, "lower_mark_eV": -9.1, "upper_mark_eV": -1.7}, "P 3p": {"electrons_per_atom": 1.4, "centre_eV": -6.13, "lower_mark_eV": -8.0, "upper_mark_eV": -3.5}, "O 2p": {"electrons_per_atom": 5.1, "centre_eV": -3.95, "lower_mark_eV": -7.8, "upper_mark_eV": -1.4}}, "shares_within_0.3_eV_of_the_valence_band_top_percent": {"Co 3d": 73, "O 2p": 25, "H 1s": 1, "the rest": 1}, "shares_within_0.3_eV_of_the_conduction_band_bottom_percent": {"Co 3d": 95, "O 2p": 3, "the rest": 2}, "shares_of_the_highest_filled_state_percent": {"Co 3d": 65, "O 2p": 33, "H 1s": 1, "the rest": 1}, "shares_of_the_lowest_empty_state_percent": {"Co 3d": 94, "O 2p": 2, "P 3p": 1, "the rest": 3}}, "structure": {"cell": {"a": 8.97, "b": 7.781, "c": 10.087}, "sites": [["Co", "4a", 0.0944, 0.1257, 0], ["Co", "4a", 0.0925, 0.1315, 0.3557], ["H", "4a", 0.0139, 0.7323, 0.1783], ["H", "4a", 0.044, 0.5827, 0.5163], ["H", "4a", 0.0641, 0.4011, 0.2109], ["H", "4a", 0.1307, 0.4686, 0.0059], ["H", "4a", 0.1368, 0.4576, 0.3493], ["H", "4a", 0.2207, 0.742, 0.7594], ["P", "4a", 0.0918, 0.1359, 0.6772], ["P", "4a", 0.2471, 0.7664, 0.8953], ["O", "4a", 0.0068, 0.9625, 0.6757], ["O", "4a", 0.0573, 0.387, 0.0457], ["O", "4a", 0.0596, 0.3857, 0.308], ["O", "4a", 0.1105, 0.8747, 0.4048], ["O", "4a", 0.1126, 0.8646, 0.9511], ["O", "4a", 0.1858, 0.1568, 0.8031], ["O", "4a", 0.1861, 0.1644, 0.5524], ["O", "4a", 0.23, 0.5909, 0.4589]], "relaxed_in": "r²SCAN+U+rVV10 (U = 2.3 eV on Co)", "starting_structure": "a measured one from the Crystallography Open Database"}, "ground_state": {"method": "r²SCAN+U+rVV10", "program": "our DFT code", "energy_above_hull_meV_per_atom": 11, "magnetic_order": "antiferromagnetic"}, "notes_on_the_results": {"notes": ["The remaining notes are on the crystal's structure and ground state.", "The lowest calculated mixture of competing phases rests on the fitted energy of Co, with which that metal's compounds are usually off by 0.1 eV for each of its atoms, and seldom by over 0.3. Alloys and other metal-rich compounds of Co are left out in r²SCAN+U+rVV10, and one of them might lower the mixture.", "The electrons with a U may settle in several states, and this is the lowest that a search found in this cell."]}, "run_times": {"this_property": ["Our DFT code, r²SCAN+U+rVV10 single point with density of states (72 atoms, 36 k-points, 294-point k-mesh for the density of states, spin-polarised): 14 min on 16 vCPUs (Intel Xeon)."]}}